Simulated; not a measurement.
{"formula": "As2Te3", "space_group": "C2/m", "property": "a dopant's or impurity's charge states, levels and formation energy", "of": {"defect": "Be on As's site", "site": ["As", "4i", 0.2951, 0, 0.8586]}, "series": ["Guests on As's site in As2Te3 (C2/m)", "Be on As's site in different crystals"], "results": {"r²SCAN+rVV10": {"method": {"name": "r²SCAN+rVV10 supercell at one k-point, searched from several starting structures in PBEsol, corrected for its size, and set against HSE06's band edges", "program": "VASP 6.6.1 for the supercells and the alignment of the band edges, and our DFT code for the host's permittivities, gap in HSE06 and competing phases, with our own scripts for the search, the relaxations and the size correction", "known_error": "As it's run here, 23 levels of single acceptors were 0.20 eV from measured ones on average, or 48% of their mean depth, and mostly too deep. It gave no value for 1 more, which may be the harder ones. For impurities of all sorts it missed our pass mark in Ge, since it lacked over a fifth of the levels and it often mistook the change from one guest to another: 29 levels were 24% of the gap off on average, and mostly too high. The tests of the method as it's run here weren't blind: the calculation, and our rules for which values count, were refined after results on those cases had been seen, though nothing was fitted to them. With earlier builds and no larger supercell, a blind test missed our pass mark on 15 acceptors, whose depths were 0.20 eV from measured ones on average (75% of the mean depth), and mostly too large. Formation energies were checked only for 8 interstitial 3d metals in Si, and were 0.43 eV (16%) from measured ones on average, and mostly too low.", "formation_energies": "They are VASP's, and aren't shifted to our DFT code's, since no repeat in that code gave one. Only one of the host's elements is set by our DFT code's formation energy of the host. VASP's PAW files here are lighter, and on 247 binary compounds such files' formation energies differed from our DFT code's by 2% on average, but by up to 0.6 eV an ion in oxides."}, "values": {"stable_charges": null, "transition_levels": null, "formation_energy_with_fermi_level_at_valence_band_top_eV": null, "formation_energy_with_fermi_level_in_mid_gap_eV": null}}, "HSE06": {"method": {"name": "HSE06 supercell at one k-point, with the atoms relaxed from where r²SCAN+rVV10 left them after a search in PBEsol, and corrected for its size", "program": "Our DFT code, after the semilocal runs in VASP 6.6.1, with our own scripts for the search, the relaxations and the size correction", "known_error": "As it's run here, 22 levels of single acceptors were 0.12 eV from measured ones on average, or 29% of their mean depth. It gave no value for 2 more, which may be the harder ones. For impurities of all sorts it missed our pass mark in Ge, since it lacked over a fifth of the levels and it often mistook the change from one guest to another: 30 levels were 24% of the gap off on average, and mostly too high. The tests of the method as it's run here weren't blind: the calculation, and our rules for which values count, were refined after results on those cases had been seen, though nothing was fitted to them."}, "values": {"stable_charges": null, "transition_levels": null}}, "DD-RSH-CAM": {"method": {"name": "DD-RSH-CAM supercell at one k-point, with the atoms relaxed from where r²SCAN+rVV10 left them after a search in PBEsol, and corrected for its size", "program": "Our DFT code, after the semilocal runs in VASP 6.6.1, with our own scripts for the search, the relaxations and the size correction", "known_error": "As it's run here, 20 levels of single acceptors were 0.53 eV from measured ones on average, or 122% of their mean depth, and mostly too deep. We count that as a miss. It gave no value for 4 more, which may be the harder ones. For impurities of all sorts it missed our pass mark in Ge, since it lacked over a fifth of the levels and it often mistook the change from one guest to another: 30 levels were 23% of the gap off on average, and mostly too high. The tests of the method as it's run here weren't blind: the calculation, and our rules for which values count, were refined after results on those cases had been seen, though nothing was fitted to them."}, "values": {"stable_charges": null, "transition_levels": null}}}, "explaining_quantities": {"about": "These are for the first supercell, and the charges that came out stable, except those whose energy is only an estimate. Each functional relaxes from the last one's structure, and stops once it's predicted to gain under 8 meV more (16 in r²SCAN, after its first step), so distances may be a few hundredths of an Å off its own minimum, or still the last one's. One k-point can split bonds that should be equal, by as much as 6% for a soft centre in a narrow gap, and so a splitting of that size doesn't show a real distortion. A guest's move off its site may be false too. Orbitals are Kohn–Sham ones at the supercell's one k-point, which misses the band edges, and count from that functional's own valence-band top with no correction for the cell's charge, so they aren't transition levels. The nearest atoms needn't all be bonded.", "host_band_edges_on_r²SCAN+rVV10's_structure_with_the_mean_potentials_aligned": {"r²SCAN+rVV10": {"valence_band_top_eV": 0.0, "conduction_band_bottom_eV": 0.52}, "HSE06": {"valence_band_top_eV": -0.15, "conduction_band_bottom_eV": 0.61}}, "r²SCAN+rVV10": {"moments_and_shares": "within VASP's atomic spheres", "nearest_atoms_of_the_replaced_atom_Å": {"Te": [2.73, 2.83, 2.83, 2.92, 2.92, 3.0]}, "by_charge": {"-1": {"is_settled": false, "nearest_atoms_Å": {"Te": [2.45, 2.45, 2.45], "As": [3.52, 3.52]}, "guest_off_its_site_Å": 0.8, "largest_move_of_a_host_atom_Å": 0.67, "the_cell's_moment_μB": 0, "highest_filled_orbital": {"eV": -0.18, "percent_on_the_guest": 1}, "lowest_empty_orbital": {"eV": 0.8, "percent_on_the_guest": 0}}}}, "HSE06": {"moments_and_shares": "Hirshfeld's and Voronoi's, in our DFT code", "nearest_atoms_of_the_replaced_atom_Å": {"Te": [2.7, 2.82, 2.82, 2.91, 2.92, 2.99]}, "by_charge": {"-1": {"is_settled": false, "nearest_atoms_Å": {"Te": [2.42, 2.45, 2.45], "As": [3.47, 3.47]}, "guest_off_its_site_Å": 0.8, "largest_move_of_a_host_atom_Å": 0.69, "the_cell's_moment_μB": 0, "highest_filled_orbital": {"eV": -0.22, "percent_on_the_guest": 2}, "lowest_empty_orbital": {"eV": 1.09, "percent_on_the_guest": 0}}}}, "DD-RSH-CAM": {"moments_and_shares": "Hirshfeld's and Voronoi's, in our DFT code", "nearest_atoms_of_the_replaced_atom_Å": {"Te": [2.72, 2.82, 2.82, 2.93, 2.93, 2.99]}, "by_charge": {"-1": {"is_settled": false, "nearest_atoms_Å": {"Te": [2.42, 2.45, 2.45], "As": [3.49, 3.49]}, "guest_off_its_site_Å": 0.8, "largest_move_of_a_host_atom_Å": 0.69, "the_cell's_moment_μB": 0, "highest_filled_orbital": {"eV": -0.21, "percent_on_the_guest": 2}, "lowest_empty_orbital": {"eV": 0.93, "percent_on_the_guest": 0}}}}}, "structure": {"host": {"relaxed_in": "r²SCAN+rVV10", "relaxed_by": "our DFT code", "cell": {"a": 14.613, "b": 4.022, "c": 9.989, "beta": 94.73}, "sites": [["As", "4i", 0.1175, 0, 0.4386], ["As", "4i", 0.2951, 0, 0.8586], ["Te", "4i", 0.1283, 0, 0.9679], ["Te", "4i", 0.2785, 0, 0.3361], ["Te", "4i", 0.4653, 0, 0.7121]], "starting_structure": "a measured one from the Crystallography Open Database"}, "defect_in_r²SCAN+rVV10": {"supercell_vectors_Å": [[-0.856, 0.0, 9.952], [7.307, -10.054, 0.024], [7.307, 10.054, 0.024]], "the_16_nearest_atoms_from_the_guest_by_charge_Å": {"-1, not settled": [["Te", 1.5, 0.0, -1.92], ["Te", 0.58, 2.08, 1.16], ["Te", 0.58, -2.08, 1.15], ["Te", -2.44, 0.0, 0.23], ["As", -1.96, -2.0, 2.12], ["As", -1.96, 2.0, 2.12], ["Te", -1.68, -2.11, -2.66], ["Te", -1.68, 2.11, -2.66], ["Te", 2.34, 0.0, 3.37], ["As", 0.79, -2.07, -3.57], ["As", 0.79, 2.07, -3.58], ["As", -0.57, 4.19, -0.59], ["As", -0.57, -4.19, -0.59], ["Te", -1.16, 0.0, 4.16], ["Te", 4.23, 2.0, 0.46], ["Te", 4.23, -2.0, 0.46]]}}}, "notes": {"on all the methods": ["Charges from +1 to −1 were calculated, in a supercell of 50 atoms whose images lie 10.0 Å apart. There, at one mean-value k-point, away from Γ, VASP relaxed 33 defect structures with PBEsol, and then, with r²SCAN+rVV10, the best at each charge that the defect held. A relaxation stops, often at its first step in the second functional, once it is predicted to gain under 4 meV more in the first or 8 meV in the second (16 after its first step), and that gain is counted. One that runs out of steps may have up to 50 meV left. The size correction (after Kumagai and Oba) uses a static permittivity of 21 to 140 by axis. Each of two sites of As had its own search through the charges. The numbers here are for the site As2, on which the defect costs least in PBEsol at a charge of −1.", "At a charge of +1 at least one starting structure didn't settle, or moved atoms too far out for this cell, and is left out.", "The levels on the other site are only for information, and are from r²SCAN+rVV10's energies, counted from HSE06's valence-band top. On As1 it costs 0.48 eV more in mid-gap, and has (0/−1) shallow, under 0.01 eV from the valence-band top by a hydrogen-like model.", "Only the nearest neighbours are listed, so longer bonds may be left out.", "An element's sites are numbered in the order in which the structure lists them.", "Every value leaves out spin–orbit coupling, which in r²SCAN+rVV10 narrows the host's gap by 0.14 eV (26%).", "The host was relaxed with its symmetry kept. On a coarser k-mesh that both codes took, VASP's gap with the supercell's PAW files differs from our DFT code's in HSE06 by −0.042 eV (−5.5%), and in DD-RSH-CAM by −0.019 eV (−3.1%). The conduction-band bottom is set by our DFT code's gap, so depths below it from VASP's cells would change by as much against VASP's own.", "DD-RSH-CAM's share of exact exchange comes from the electronic permittivity in r²SCAN, and wasn't made self-consistent. Fitted to the screening in the random-phase approximation on r²SCAN's bands, its inverse range is 1.20 Å⁻¹.", "The search can miss a lower structure. In the quickest 59 settled defects of a random sample, twelve further random starting structures at each charge that they held lowered the least energy at some Fermi level by over 0.1 eV in 8, in r²SCAN's first supercell, and by up to 1.3 eV (26% of that gap). This record's search had no such random structures.", "These energies are the first supercell's alone, at one k-point. ", "To scale any error here, 0.1 eV is 13% of this crystal's gap in HSE06. The tests and other runs of ours that the methods' notes cite mostly used earlier builds of the programs."], "on r²SCAN+rVV10": ["The band edges are HSE06's, by our DFT code, 0.8 eV apart, with the top placed by VASP. Aligned by the mean electrostatic potential, HSE06's valence-band top lies 0.15 eV below r²SCAN+rVV10's, and its conduction-band bottom 0.09 eV above r²SCAN+rVV10's, whose gap is 0.52 eV with the supercell's settings. Unless it is said below, a deep level stays put while those edges move, so its depth changes by that edge's shift.", "The defect's levels aren't settled, since at a charge of +1 a rearrangement reached the far half of the cell. Started from the same rearrangement, the perfect supercell gains nothing that matters in PBEsol, so the rearrangement is the defect's own, and reaches too far for this cell.", "The study goes on without counting those runs of the defect, so none of the numbers below is settled. As the Fermi level rises through the gap, the defect's charge goes from 0 to −1. (0/−1) is shallow: no deeper state of its hole was found, and a hydrogen-like model with a calculated band mass of 0.2 free-electron masses binds it by under 0.01 eV.", "At a charge of −1, it has 4 Te at 2.45 Å, where As had 6 Te at 2.75 to 2.99 Å (of which 2 Te are now 3.79 Å away), and lies 0.8 Å off the site.", "Formation energy, not settled: 0.27 eV with the Fermi level in mid-gap (0.65 eV at the valence-band top and −0.11 eV at the conduction-band bottom), under the conditions of growth that favour the defect most, with chemical potentials, counted from the elements at 0 K, of −0.92 eV for Be and −0.02 eV for As, in equilibrium with elemental Te and solid BeTe from the Materials Project. Where the energy is below zero, the defect would form until it had moved the Fermi level.", "These further numbers aren't settled. Another state at a charge of +1 isn't counted, since a rearrangement reached the far half of the cell. If it is counted, then by r²SCAN+rVV10's own states, at +1 and −1, (+1/−1) lies 0.05 eV above the valence-band top.", "The chemical potentials rest on energies at 0 K in r²SCAN+rVV10, by our DFT code, of the elements, the host and any competing phases, each relaxed within its symmetry and searched for lower magnetic states in small cells. Those phases were picked from lists of known and predicted crystals by earlier calculations and learned potentials' estimates, so one may have been missed. Unmeasured cells that seem to be only the host with a little of the guest weren't counted."], "on HSE06": ["The defect's levels aren't settled, since at a charge of +1 a rearrangement reached the far half of the cell. Started from the same rearrangement, the perfect supercell gains nothing that matters in PBEsol, so the rearrangement is the defect's own, and reaches too far for this cell. The study goes on without counting those runs of the defect, so none of the numbers below is settled.", "Our DFT code then relaxed the perfect cell and four of the defect's structures in HSE06, on the same lattice but without dispersion forces. The perfect cell's atoms moved by up to 0.03 Å, which gained 0.08 eV, and the defect's structures were given the same moves beforehand. The valence-band top and the gap of 0.73 eV are HSE06's by our DFT code for the crystal's own cell, whose atoms were relaxed likewise, but on a k-mesh and with its symmetry kept. That narrowed the gap by 0.03 eV.", "At each structure's end our DFT code searched for a lower electronic state, with the net spin free. The atoms were held in that search, so it can miss a state that is lower only once they have moved. For the states that count it found none more than 0.03 eV lower.", "As the Fermi level rises through the gap, the defect's charge goes from 0 to −1. (0/−1) is shallow: no deeper state of its hole was found, and a hydrogen-like model with a calculated band mass of 0.2 free-electron masses binds it by under 0.01 eV.", "Counting from the valence-band top, the study from r²SCAN+rVV10's energies, in HSE06's gap of 0.76 eV on r²SCAN's structure, has (0/−1) shallow, under 0.01 eV from the valence-band top by a hydrogen-like model.", "In HSE06 some of the charge is in a band at a charge of 0, so that state is left out.", "The defect's own relaxation in HSE06 gained 0.04 eV at +1 and 0.04 eV at −1.", "These further numbers aren't settled. A state at a charge of 0 isn't counted, since some of the charge is in a band. Another state at a charge of +1 isn't counted, since a rearrangement reached the far half of the cell before the hybrid's own relaxation. If they are counted, then by HSE06's own states, at +1, 0 and −1, (0/−1) lies 0.08 eV inside the valence band, and (+1/−1) lies 0.10 eV above the valence-band top. The energy of so spread a hole depends on the cell. At its one k-point, the perfect crystal's highest filled level lies 0.17 eV below the valence-band top, and the hole gains up to 0.09 eV by exchange with itself."], "on DD-RSH-CAM": ["The defect's levels aren't settled, since at a charge of +1 a rearrangement reached the far half of the cell. Started from the same rearrangement, the perfect supercell gains nothing that matters in PBEsol, so the rearrangement is the defect's own, and reaches too far for this cell. The study goes on without counting those runs of the defect, so none of the numbers below is settled.", "Our DFT code then relaxed the perfect cell and four of the defect's structures in DD-RSH-CAM, on the same lattice but without dispersion forces. The perfect cell's atoms moved by up to 0.02 Å, which gained 0.01 eV, and the defect's structures were given the same moves beforehand. The valence-band top and the gap of 0.60 eV are DD-RSH-CAM's by our DFT code for the crystal's own cell, whose atoms were relaxed likewise, but on a k-mesh and with its symmetry kept. That hardly changed the gap. DD-RSH-CAM's share of exact exchange falls from 100% at short range to 3% at long range, which is the inverse of the crystal's electronic permittivity, and is half way between at 0.4 Å.", "At each structure's end our DFT code searched for a lower electronic state, with the net spin free. The atoms were held in that search, so it can miss a state that is lower only once they have moved. For the states that count it found none more than 0.03 eV lower.", "As the Fermi level rises through the gap, the defect's charge goes from 0 to −1. (0/−1) is shallow: no deeper state of its hole was found, and a hydrogen-like model with a calculated band mass of 0.2 free-electron masses binds it by under 0.01 eV.", "Counting from the valence-band top, the study from r²SCAN+rVV10's energies, in HSE06's gap of 0.8 eV, has (0/−1) shallow, under 0.01 eV from the valence-band top by a hydrogen-like model.", "In DD-RSH-CAM some of the charge is in a band at a charge of 0, so that state is left out.", "The defect's own relaxation in DD-RSH-CAM gained 0.23 eV at +1 and 0.02 eV at −1.", "These further numbers aren't settled. A state at a charge of 0 isn't counted, since some of the charge is in a band. Another state at a charge of +1 isn't counted, since a rearrangement reached the far half of the cell before the hybrid's own relaxation. If they are counted, then by DD-RSH-CAM's own states, at +1, 0 and −1, (0/−1) lies 0.11 eV inside the valence band, and the uncounted state at a charge of +1 misses being stable by 0.05 eV. The energy of so spread a hole depends on the cell. At its one k-point, the perfect crystal's highest filled level lies 0.16 eV below the valence-band top, and the hole gains up to 0.06 eV by exchange with itself."]}, "run_times": ["HSE06 single point, with a search for lower states, in our DFT code (50 atoms): 183 s on 8 vCPUs (AMD EPYC).", "HSE06 relaxation, with a search for lower states, in our DFT code, 5 runs (50 atoms): 180 to 1,678 s each on 8 vCPUs (AMD EPYC, Intel Xeon).", "HSE06 band edges of the host in our DFT code (10 atoms): 23 s on 16 vCPUs (AMD EPYC).", "HSE06 relaxation of the host's own cell in our DFT code (10 atoms): 131 s on 8 vCPUs (Intel Xeon).", "HSE06 band edges of the host in our DFT code (10 atoms): 117 s on 8 vCPUs (Intel Xeon).", "DD-RSH-CAM single point, with a search for lower states, in our DFT code (50 atoms): 211 s on 8 vCPUs (AMD EPYC).", "DD-RSH-CAM relaxation, with a search for lower states, in our DFT code, 6 runs (50 atoms): 169 to 2,795 s each on 8 vCPUs (AMD EPYC, Intel Xeon).", "DD-RSH-CAM band edges of the host in our DFT code (10 atoms): 25 s on 16 vCPUs (AMD EPYC).", "DD-RSH-CAM relaxation of the host's own cell in our DFT code (10 atoms): 118 s on 8 vCPUs (Intel Xeon).", "DD-RSH-CAM band edges of the host in our DFT code (10 atoms): 53 s on 8 vCPUs (AMD EPYC)."]}